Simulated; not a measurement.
{"formula": "Zn2Mn3O8", "space_group": "C2/m", "property": "relaxed structure and formation energy", "method": {"name": "r²SCAN+U (U = 1.7 eV on Mn)", "program": "dft", "known_error": "On oxides and halides with a U in our tests, it missed measured formation enthalpies by 0.03 eV per atom and volumes by 1% on average. Its competing phases and elements may have used any of our builds. Put on one zero, their energies agreed within 0.13 meV per atom in nine of ten, but about one magnetic run in fifty ended in another state."}, "notes": ["A learned potential took the relaxation's first steps, and DFT finished it. No distortion of lower symmetry was looked for, except any that an order of spins or orbitals brings, so the crystal may be unstable against one.", "The hull is built from a list of measured and predicted phases of these elements, in the same method. Most of those were relaxed by a learned potential and then loosely by DFT, which in a few left the potential's cell as it was.", "The energies of the metals with a U, and of O₂, F₂ and Cl₂, each have a shift that is fitted to measured formation enthalpies.", "A label such as Mn1 counts that element's sites, in the structure's order.", "The formation energy is relative to hcp Zn, Mn's fitted energy and O₂'s fitted energy.", "The relaxed crystal is itself among the listed phases, one from the Materials Project.", "In our tests on oxides, the gap in r²SCAN with a U missed measured ones by 0.5 eV on average, and was about as often too wide as too narrow.", "r²SCAN+U can choose the wrong magnetic order, or give one to a crystal that really has none."], "caution": "Some of these results are doubtful; see the notes after them.", "values": {"formation_energy_eV_per_atom": -1.831, "energy_above_hull_meV_per_atom": 10, "band_gap_eV": 1.76, "gap_is_direct": false, "least_direct_gap_eV": 1.81, "density_g_per_cm3": 5.29, "volume_Å3_per_atom": 10.23, "magnetic_order": "ferromagnetic", "kind_of_order_is_decided_in_this_method": false, "net_moment_μB_per_formula_unit": 9.0, "dimensions_of_bonding": 3, "is_polar": false, "nearest_neighbours_Å": {"Mn–O": 1.85, "Zn–O": 1.94}, "neighbours": {"Zn": "5 O (1 at 1.94, 2 at 2.03 and 2 at 2.13 Å) [distorted ZnO₅ square pyramid]", "Mn1": "6 O (2 at 1.88 and 4 at 1.91 Å) [MnO₆ octahedron, angles 84 to 96°]", "Mn2": "6 O (2 at 1.85, 2 at 1.92 and 2 at 1.93 Å) [MnO₆ octahedron, angles 82 to 97°]", "O1": "3 Mn (1 at 1.88 and 2 at 1.93 Å)", "O2": "2 Mn at 1.85 Å and 1 Zn at 1.94 Å", "O3": "2 Mn at 1.91 and 1.92 Å and 2 Zn at 2.03 and 2.13 Å"}, "shortest_distances_of_other_pairs_Å": {"Mn–Mn": 2.79, "Zn–Mn": 2.98, "Zn–Zn": 3.17}, "lowest_mixture_of_other_formulas": [{"formula": "ZnMnO3", "space_group": "R-3", "share_of_atoms": 0.769, "formation_energy_eV_per_atom": -1.822, "structure_is_from": "the Materials Project"}, {"formula": "MnO2", "space_group": "P4_2/mnm", "share_of_atoms": 0.231, "formation_energy_eV_per_atom": -1.836, "structure_is_from": "the Materials Project"}], "energy_above_that_mixture_meV_per_atom": -6}, "measured": ["Measured on Mn3Zn2O8 (ordered spinel): density 5.06 g/cm³ (X-ray density)."], "structure": {"cell": {"a": 9.71, "b": 5.685, "c": 4.921, "beta": 101.6}, "sites": [["Zn", "4i", 0.2929, 0, 0.9021], ["Mn", "2a", 0, 0, 0], ["Mn", "4h", 0, 0.2551, 0.5], ["O", "4i", 0.1007, 0, 0.3684], ["O", "4i", 0.3943, 0, 0.6003], ["O", "8j", 0.115, 0.227, 0.865]], "relaxed_in": "r²SCAN+U (U = 1.7 eV on Mn)", "before_relaxation": {"source": "a calculated one from the Open Quantum Materials Database", "space_group": "C2/m", "cell": {"a": 9.63, "b": 5.712, "c": 4.959, "beta": 101.64}, "sites": [["Zn", "4i", 0.2943, 0, 0.9035], ["Mn", "2a", 0, 0, 0], ["Mn", "4h", 0, 0.2543, 0.5], ["O", "4i", 0.1041, 0, 0.3689], ["O", "4i", 0.3906, 0, 0.5947], ["O", "8j", 0.1161, 0.2278, 0.8643]]}}, "notes_on_the_results": {"notes": ["Through its 5 O, Zn shares edges with 2 Zn and 1 Mn, and corners with 8 Mn. Through its 6 O, Mn1 shares edges with 2 Zn and 4 Mn, and corners with 4 Zn. Through its 6 O, Mn2 shares edges with 4 Mn, and corners with 6 Zn.", "The crystal lies 10 meV per atom above another structure of this formula, one built by analogy with a form of Co₂Mn₃O₈, in space group Pmn2_1. That structure has a formation energy of −1.840 eV per atom and 10.2 Å³ per atom, and is listed with 26 atoms in its primitive cell. On its own mesh of k-points, that structure's gap is 1.9 eV in r²SCAN+U (a full calculation may find another magnetic order, and a gap that differs by about 1 eV).", "The magnetic order is undecided, since the lowest states are too close to rank with confidence.", "The gap depends on the order: in r²SCAN+U and on the same k-points, another state, with opposed spins and no net moment, has a gap that is 0.11 eV wider.", "Occupations of the d shells' natural orbitals, out of 1 for each spin, with U = 1.7 eV on Mn: Mn1, majority 0.99 × 3, 0.51, 0.50 and minority 0.33, 0.32, 0.12, 0.11 × 2; Mn2, majority 0.99 × 3, 0.49 × 2 and minority 0.33, 0.31, 0.14, 0.13, 0.11.", "The band gap is indirect, from a point near k = (0.21, 0, −0.26) to a point near k = (0.55, 0, −0.42). At their nearest, the two edges' k-points lie 0.27 Å⁻¹ apart. Both edges of the gap belong to the majority spin. The least direct gap within one spin lies at a point near k = (0.48, 0, −0.38). Here k is in the reciprocal axes of the conventional cell."]}, "run_times": {"relaxation_and_ground_state": ["The learned potential PET-OMat, first guess at the structure, which DFT may not use (13 atoms): 8 s on 4 vCPUs (AMD EPYC).", "r²SCAN+U single point, 12 runs: from 7 s (13 atoms, 48 k-points, light settings) to 34 s (26 atoms, 24 k-points, spin-polarised, light settings) on 4 vCPUs (AMD EPYC), summing to 2.9 min.", "r²SCAN+U single point, 10 runs (spin-polarised): from 7 s (26 atoms, 24 k-points, light settings) to 49 s (26 atoms, 192 k-points) on 16 vCPUs, summing to 2.8 min.", "r²SCAN+U relaxation, 2 runs (spin-polarised): 10 s (13 atoms, 64 k-points, 6 steps) and 50 s (26 atoms, 192 k-points, 5 steps) on 16 vCPUs (AMD EPYC).", "r²SCAN+U single point with band energies, 3 runs (13 atoms, 384 k-points, spin-polarised): from 18 s (bands at 45 k-points) to 22 s (bands at 141 k-points) on 16 vCPUs (AMD EPYC), summing to 61 s.", "Together these used 88 vCPU-minutes."]}}